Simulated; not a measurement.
{"formula": "La2Au3Zn2", "space_group": "Cmcm", "property": "Mössbauer parameters", "of": {"nucleus": "197Au"}, "method": {"name": "r²SCAN", "program": "dft", "known_error": "Those of linear gold(I) were 11 to 38% too small, and those of square-planar gold(III) up to 1.9 mm/s off, most of all where the measured one is near zero."}, "notes": ["Spin–orbit coupling is left out, which can move the gradients at and beside Au. In our tests it moved some heavy elements' by next to nothing, and Bi's in Bi₂Se₃ by over half.", "Where the asymmetry is near 1, the signs and Vzz's axis say little.", "The line was fitted to shifts from −1.47 to +2.45 mm/s, so one outside that range may be further off."], "structure": {"cell": {"a": 4.242, "b": 19.84, "c": 7.513}, "sites": [["La", "4c", 0, 0.0589, 0.25], ["La", "4c", 0, 0.8415, 0.25], ["Au", "4c", 0, 0.2249, 0.25], ["Au", "8f", 0, 0.4345, 0.0588], ["Zn", "8f", 0, 0.3091, 0.5639]], "relaxed_in": "r²SCAN", "starting_structure": "a calculated one from the Alexandria database"}, "values": {"sites": {"Au1": {"isomer_shift_mm_per_s": null, "quadrupole_splitting_mm_per_s": 1.95, "Vzz_1e21_V_per_m2": 18.1, "asymmetry": 0.31, "Vzz_axis": "along b"}, "Au2": {"isomer_shift_mm_per_s": null, "quadrupole_splitting_mm_per_s": -3.93, "Vzz_1e21_V_per_m2": -32.6, "asymmetry": 0.94, "Vzz_axis": "at 14° to its shortest bond (to Zn)"}}}, "ground_state": {"method": "r²SCAN", "program": "dft", "energy_above_hull_meV_per_atom": 15, "magnetic_order": "none"}, "notes_on_the_results": {"notes": ["The parameters are for atoms at rest. Velocities are for the γ ray of 77.3 keV. The splitting has the sign of eQVzz, for the ground level's tabulated quadrupole moment Q of +547 mb (Stone, IAEA, INDC(NDS)-0833, 2021). A site's number counts its element's sites in the structure's order.", "At Au1 the isomer shift comes out as +5.07 mm/s.", "At Au2 the isomer shift comes out as +5.97 mm/s.", "By Löwdin's projections in the DFT code, Au1's d orbitals hold 9.69 electrons, and dxy + dx²−y² − (dxz + dyz)/2 − dz² is +0.02, with z along the axis of Vzz; Au2's d orbitals hold 9.62 electrons, and dxy + dx²−y² − (dxz + dyz)/2 − dz² is −0.01, with z along the axis of Vzz. These counts move charge from anions to cations, so they compare only between sites with like neighbours, and to about 0.03 electron. A positive imbalance makes Vzz more positive, but uneven p orbitals, which aren't counted, often outweigh it.", "The isomer shift is against a source in Pt, from the density at the nucleus by a straight line that is fitted to the measured shifts of 12 sites. It misses those by nearly a fifth of their range, so the shift isn't given as a value."]}, "run_times": {"this_property": ["r²SCAN single point with electric field gradients (14 atoms, 756 k-points): 3.9 min on 4 vCPUs (Intel Xeon).", "r²SCAN single point with electric field gradients on a coarser k-mesh as a check (14 atoms, 320 k-points): 45 s on 4 vCPUs (Intel Xeon).", "r²SCAN single point (14 atoms, 320 k-points): 21 s on 16 vCPUs (AMD EPYC).", "Together these used 24 vCPU-minutes."]}}